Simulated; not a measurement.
{"formula": "NaReO4", "space_group": "I4_1/a", "property": "electric field gradients and quadrupole couplings", "method": {"name": "r²SCAN", "program": "dft", "known_error": "In our tests on 74 crystals, 83 quadrupole couplings of various elements lay typically 10% from the measured ones, and within 25% four times in five, though small ones can be far off."}, "notes": ["The gradients are for atoms at rest. Vzz is the tensor's principal value of largest size. A coupling is the size of eQVzz/h, for the isotope's tabulated quadrupole moment Q (Stone, IAEA, INDC(NDS)-0833, 2021). The gradients are calculated with harder PAW data than usual, which can change the gradients at elements other than Re by about a tenth.", "Spin–orbit coupling is left out, which can move the gradients at and beside Re. In our tests it moved some heavy elements' by next to nothing, and Bi's in Bi₂Se₃ by over half.", "The remaining notes are on the crystal's structure and ground state.", "The gap in r²SCAN is typically 20 to 30% too narrow, by our tests."], "structure": {"origin_choice": 2, "cell": {"a": 5.345, "c": 11.575}, "sites": [["Na", "4a", 0, 0.25, 0.125], ["Re", "4b", 0, 0.25, 0.625], ["O", "16f", 0.1351, 0.0188, 0.7094]], "relaxed_in": "r²SCAN", "starting_structure": "a calculated one from the Materials Project"}, "values": {"sites": {"Na": {"Vzz_1e21_V_per_m2": -0.47, "asymmetry": 0.0, "isotope": "23Na", "quadrupole_coupling_size_MHz": 1.18, "highest_NQR_line_MHz": 0.588}, "Re": {"Vzz_1e21_V_per_m2": 6.58, "asymmetry": 0.0, "Vzz_axis": "along c", "isotope": "187Re", "quadrupole_coupling_size_MHz": 309, "highest_NQR_line_MHz": 92.6}, "O": {"Vzz_1e21_V_per_m2": 3.3, "asymmetry": 0.29, "isotope": "17O", "quadrupole_coupling_size_MHz": 2.04, "highest_NQR_line_MHz": 0.603}}}, "measured": ["The measured quadrupole coupling of its Re atoms is 284.54 MHz, for ¹⁸⁷Re, at 291.8 K, by nuclear quadrupole resonance, on a powder (Widdifield et al., 2011)."], "ground_state": {"method": "r²SCAN", "program": "dft", "energy_above_hull_meV_per_atom": 0, "magnetic_order": "none"}, "notes_on_the_results": {"notes": ["By Löwdin's projections, Re's d orbitals hold 4.58 electrons, and dxy + dx²−y² − (dxz + dyz)/2 − dz² is 0.00, with z along the axis of Vzz. These counts move charge from anions to cations, so they compare only between sites with like neighbours, and to about 0.03 electron. A positive imbalance makes Vzz more positive, but uneven p orbitals, which aren't counted, often outweigh it."]}, "run_times": {"this_property": ["r²SCAN single point with electric field gradients (12 atoms, 245 k-points, 800 eV cutoff): 19 s on 4 vCPUs (AMD EPYC).", "r²SCAN single point (12 atoms, 245 k-points): 10 s on 4 vCPUs (AMD EPYC).", "Together these used 1.9 vCPU-minutes."]}}